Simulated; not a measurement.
{"formula": "Mg", "space_group": "P6_3/mmc", "property": "the optical frequencies, with the atoms that move in each", "method": {"name": "lattice dynamics at Γ, starting from the crystal as relaxed in r²SCAN", "program": "our DFT code", "run_in": "r²SCAN", "as_run": ["Our DFT code calculated the vibrations at Γ by perturbation theory in r²SCAN, for the relaxed crystal."], "in_general": "The harmonic frequencies at the zone centre of the primitive cell are calculated in the ground state's own method and magnetic order, for a metal or an insulator. They leave out the longitudinal shift, anharmonicity and the rest of the zone, so they can't show that a crystal is stable. Against 15 or more crystals' measurements, r²SCAN's and HSE06's highest frequency was typically 2 or 3% off, more if soft. Our DFT code gives the force constants, or VASP the forces on displaced atoms, from which our own scripts take them. The scripts impose the crystal's symmetry and the acoustic sum rule, and find the modes."}, "notes": ["Our DFT code calculated the vibrations at Γ by perturbation theory in r²SCAN, for the relaxed crystal."], "values": {"lowest_optical_vibration_at_Γ_in_cm⁻¹": 134, "highest_vibration_at_Γ_without_the_longitudinal_shift_in_cm⁻¹": 264}, "structure": {"cell": {"a": 3.18, "c": 5.156}, "sites": [["Mg", "2c", "1/3", "2/3", 0.25]], "relaxed_in": "r²SCAN", "starting_structure": "a measured one from the Crystallography Open Database"}, "notes_on_the_results": {"notes": ["Optical vibrations at Γ in cm⁻¹: 134 (×2), 264.", "The root mean square of all the frequencies at Γ, with the three acoustic ones as zero, is 133 cm⁻¹."]}, "run_times": {"this_calculation": ["Our DFT code, r²SCAN DFPT Γ-point phonons with their ground state (2 atoms, 5,733 k-points): 36 s on 16 vCPUs (AMD EPYC)."]}}